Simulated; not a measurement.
{"formula": "KTl2IrBr8", "space_group": "P2/m", "property": "relaxed structure and formation energy", "method": {"name": "r²SCAN+rVV10", "program": "our DFT code"}, "notes": ["A learned potential took the relaxation's first steps, and DFT finished it. No distortion of lower symmetry was looked for, except any that an order of spins or orbitals brings, so the crystal may be unstable against one.", "The values with spin–orbit coupling rest on a further run, with no atom moved. All the others leave it out. In our tests on six compounds, our DFT code and VASP differed by 0.01 eV per atom on average in the coupling's effect on the formation energy.", "The hull is built from a list of measured and predicted phases of these elements, in the same method. Most of those were relaxed by a learned potential and then loosely by DFT, which in a few left the potential's cell as it was.", "In our tests the cohesive energies of 22 transition metals missed by 0.4 eV per atom on average, and a compound carries its elements' errors in proportion.", "Without spin–orbit coupling, which lowers free atoms of Tl, Pb, Bi and Po, the cohesive energy is too high.", "The states at the Fermi level are averaged over about 0.1 eV.", "A label such as Br1 counts that element's sites, in the structure's order.", "The formation energy is relative to bcc K, hcp Tl, fcc Ir and solid Br₂.", "Our list of phases has no other structure of this formula, so none was compared."], "caution": "Some of these results are doubtful; see the notes after them.", "values": {"formation_energy_eV_per_atom": -0.764, "energy_above_hull_meV_per_atom": 68, "cohesive_energy_eV_per_atom": 2.85, "band_gap_eV": 0.0, "states_at_fermi_level_per_eV_per_atom": 0.51, "unenhanced_sommerfeld_coefficient_mJ_per_K2_per_mol_of_atoms": 1.2, "density_g_per_cm3": 5.67, "volume_Å3_per_atom": 31.22, "magnetic_order": "none", "formation_energy_with_spin_orbit_eV_per_atom": -0.745, "band_gap_with_spin_orbit_eV": 0.0, "states_at_fermi_level_with_spin_orbit_per_eV_per_atom": 0.45, "dimensions_of_bonding": 3, "is_polar": false, "nearest_neighbours_Å": {"Ir–Br": 2.46, "Tl–Br": 2.97, "K–Br": 3.31}, "neighbours": {"K": "8 Br (4 at 3.31, 2 at 3.32 and 2 at 3.99 Å) [2 more Br at 4.75 Å]", "Tl": "6 Br (2 at 2.97, 2 at 3.05 and 2 at 3.11 Å) [TlBr₆ octahedron, angles 69 to 100°]", "Ir": "6 Br (2 at 2.46 and 4 at 2.49 Å) [IrBr₆ octahedron]", "Br1": "2 Tl at 2.97 Å (100° apart) and 2 K at 3.32 and 3.99 Å", "Br2": "1 Ir at 2.46 Å and 2 Tl at 3.11 Å", "Br3": "1 Ir at 2.49 Å, 1 Tl at 3.05 Å and 1 K at 3.31 Å"}, "lowest_mixture_of_other_formulas": [{"formula": "Tl2IrBr6", "space_group": "P4/mnc", "share_of_atoms": 0.562, "formation_energy_eV_per_atom": -0.638, "structure_is_by_analogy": true}, {"formula": "KTlBr4", "space_group": "Pnna", "share_of_atoms": 0.25, "formation_energy_eV_per_atom": -1.072, "structure_is_from": "the Materials Project"}, {"formula": "K2IrBr6", "space_group": "P4/mnc", "share_of_atoms": 0.188, "formation_energy_eV_per_atom": -1.089, "structure_is_by_analogy": true}], "energy_above_that_mixture_meV_per_atom": 68}, "structure": {"cell": {"a": 6.127, "b": 9.093, "c": 7.239, "beta": 111.75}, "sites": [["K", "1a", 0, 0, 0], ["Tl", "2k", 0, 0.2495, 0.5], ["Ir", "1b", 0, 0.5, 0], ["Br", "2m", 0.3062, 0, 0.706], ["Br", "2n", 0.2444, 0.5, 0.7959], ["Br", "4o", 0.2568, 0.307, 0.2185]], "relaxed_in": "r²SCAN+rVV10", "before_relaxation": {"source": "a calculated one from the Alexandria database", "space_group": "P2/m", "cell": {"a": 6.473, "b": 9.199, "c": 7.521, "beta": 110.24}, "sites": [["K", "1a", 0, 0, 0], ["Tl", "2k", 0, 0.25, 0.5], ["Ir", "1b", 0, 0.5, 0], ["Br", "2m", 0.2861, 0, 0.7026], ["Br", "2n", 0.2385, 0.5, 0.8026], ["Br", "4o", 0.2393, 0.3092, 0.2109]]}}, "notes_on_the_results": {"notes": ["Through its 6 Br, Tl shares edges with 2 Tl and 2 Ir. Through its 6 Br, Ir shares edges with 4 Tl. That count leaves out K.", "The crystal's strongest bonds, judged by their lengths, formed layers before its relaxation, and now form a three-dimensional network. A bond that joins them, K–Br, has shortened from 4.38 to 3.99 Å.", "No lower state came from starting with parallel spins.", "In our runs, under 1% of the halogen-rich crystals that began from a measured structure were metals without moments. So the real crystal may distort, split its valences or take moments, and have a gap, though HSE06 seldom opened one in such a metal's own structure."], "on_the_method": {"known_error": "On compounds with a large volume per atom in our tests, it missed measured formation enthalpies by 0.06 eV per atom and volumes by 1.7% on average. Its competing phases and elements may have used any of our builds. Put on one zero, their energies agreed within 0.13 meV per atom in nine of ten, but about one magnetic run in fifty ended in another state."}}, "run_times": {"relaxation_and_ground_state": ["The learned potential PET-MAD, first guess at the structure, which DFT may not use (12 atoms): 11 s on 4 vCPUs (Intel Xeon).", "Our DFT code, r²SCAN+rVV10 single point, 2 runs (12 atoms): 21 s (48 k-points, light settings) and 33 s (24 k-points, spin-polarised) on 4 vCPUs (Intel Xeon).", "Our DFT code, r²SCAN+rVV10 single point, 2 runs (12 atoms, 48 k-points, spin-polarised, light settings): 7 to 9 s each on 16 vCPUs (Intel Xeon).", "Our DFT code, r²SCAN+rVV10 relaxation, 2 runs (12 atoms): 25 s (100 k-points, 8 steps) and 28 s (252 k-points, 4 steps) on 16 vCPUs (Intel Xeon).", "Our DFT code, r²SCAN+rVV10 single point with band energies (12 atoms, 144 k-points, bands at 197 k-points): 23 s on 16 vCPUs (Intel Xeon).", "Our DFT code, r²SCAN+rVV10 single point with density of states (12 atoms, 48 k-points, 384-point k-mesh for the density of states): 17 s on 16 vCPUs (Intel Xeon).", "Our DFT code, r²SCAN+rVV10+SOC single point with density of states (12 atoms, 48 k-points, 384-point k-mesh for the density of states): 33 s on 16 vCPUs (Intel Xeon).", "Together these used 42 vCPU-minutes."]}}